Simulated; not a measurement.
{"formula": "GeS", "space_group": "Pnma", "property": "a U for most anions' p and metals' d shells, and the gap", "method": {"name": "ACBN0, starting from the crystal as relaxed in r²SCAN+rVV10", "program": "Octopus 16.4; Quantum ESPRESSO 7.5", "run_in": "PBEsol+U by ACBN0", "as_run": ["Octopus calculated a U, less its J, for each shell below, from its own orbitals and occupations by ACBN0, self-consistently in PBEsol, without spin or spin–orbit coupling and with no atom moved."], "by_quantity": ["band gap: PBEsol with ACBN0's U's"], "in_general": "ACBN0 gives most anions' p shells and most metals' filled or filling d shells a U, from their Hartree–Fock energy, self-consistently in PBEsol without spin–orbit coupling. Its orbitals aren't orthogonalised, which can change gaps by 1 eV. A magnet starts from its ground state's order, and its orbitals' states aren't searched. On 67 crystals, four magnetic, our tests missed measured gaps by 0.5 eV on average, and by up to 2.4. Octopus calculates the U's and the bands, and Quantum ESPRESSO checks the gap with the same U's. Our own scripts read the gaps from them."}, "notes": ["Octopus calculated a U, less its J, for each shell below, from its own orbitals and occupations by ACBN0, self-consistently in PBEsol, without spin or spin–orbit coupling and with no atom moved.", "Hubbard U: Ge 3d 20.75 and S 3p 3.25 eV. No other shell gets one. A state counts towards a U by its share on that shell, so the U is smaller, often by half, where the shell's band mixes with another.", "The band edges were sought on the k-mesh, and at the ground state's own edges and nearest valleys."], "structure": {"cell": {"a": 10.574, "b": 3.604, "c": 4.424}, "sites": [["Ge", "4c", 0.1244, 0.25, 0.1302], ["S", "4c", 0.3476, 0.25, 0.9902]], "relaxed_in": "r²SCAN+rVV10", "starting_structure": "a measured one from the Crystallography Open Database"}, "values": {"band_gap_by_ACBN0_in_eV": 1.29, "mean_U_of_the_most_electronegative_anion's_p_shell_by_ACBN0_in_eV": 3.2}, "notes_on_the_results": {"notes": ["Band gap: those U's give 1.29 eV (Quantum ESPRESSO, which checks it, gives 1.31 eV). It is direct. In plain PBEsol, on the same structure, the gap is 1.02 eV."]}, "run_times": {"this_calculation": ["Octopus, PBEsol ACBN0 self-consistent DFT+U ground state with a second run without U (8 atoms, 32 k-points, 22×26×62 real-space grid): 5.0 min on 16 vCPUs (AMD EPYC)."]}}